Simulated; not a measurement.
{"formula": "CaZn2Ti2O7", "space_group": "Imm2", "property": "orbital make-up of the electronic states", "method": {"name": "r²SCAN, with Löwdin's projections of the states", "program": "our DFT code", "known_error": "In our tests on 61 crystals, our DFT code and VASP agreed within 0.05 eV on a centre and 1 point on a share nine times in ten, but another choice of orbitals often changes a share by 10 to 60% of itself, and typically moves a centre by 0.1 eV, or by 0.3 for an early metal's d and 0.7 for a metal's p."}, "notes": ["Our DFT code projects the states on free atoms' orbitals, made orthogonal by Löwdin's method, and our own script averages over energy, so counts and shares are approximate.", "A shell's centre is the mean energy of the middle 80% of its filled states, over all its element's atoms, and its marks are the means around their 10% and 90% points. Its count includes its share of the bonds, so a formally empty shell has one too.", "What a shell has below the lowest energy that is counted, as in the 2s bands of N, O and F, is left out, so its count can be short.", "In our tests against measurement (in arXiv:1505.05245 and arXiv:2007.11150), r²SCAN put the d states of Zn and Cd 1.6 to 3.2 eV too high.", "Energies are from the valence-band top, and states are counted down to −12 eV, or −17 for Zn 3d. A shell may have gaps between its marks, so its centre is a mean and needn't be a level. Weight in a distant band can pull a mark far out, and the centre too.", "The shares of the highest filled and the lowest empty state are means over any states that are degenerate with them. Those within 0.3 eV can differ, since a flatter band nearby can outweigh that state.", "The rest of the states lies in shells that aren't named, such as most elements' outer s, or in no orbital, as between the atoms. Most metals' empty p shells aren't projected on, so their neighbours' counts and shares take in part of that weight.", "The empty d shell of Ca is projected on for the shares, and not for the counts.", "The d shell of Ca is wide enough to take in part of the neighbours' states, so its weight in the filled states can be too high.", "The remaining notes are on the crystal's structure and ground state.", "In a wide-gap oxide of Ti, V, Nb, Ta, Mo or W, the gap in r²SCAN is typically 0 to 15% below the measured edge of absorption, by our tests."], "values": {"filled_shells": {"Zn 3d": {"electrons_per_atom": 9.9, "centre_eV": -4.71, "lower_mark_eV": -5.6, "upper_mark_eV": -2.5}, "Ti 3d": {"electrons_per_atom": 2.0, "centre_eV": -3.36, "lower_mark_eV": -4.8, "upper_mark_eV": -1.8}, "O 2p": {"electrons_per_atom": 5.1, "centre_eV": -2.63, "lower_mark_eV": -5.0, "upper_mark_eV": -0.9}}, "shares_within_0.3_eV_of_the_valence_band_top_percent": {"O 2p": 93, "Zn 3d": 3, "Ti 3d": 1, "Ca 3d": 1, "the rest": 1}, "shares_within_0.3_eV_of_the_conduction_band_bottom_percent": {"Ti 3d": 91, "O 2p": 5, "the rest": 4}, "shares_of_the_highest_filled_state_percent": {"O 2p": 92, "Zn 3d": 4, "Ti 3d": 2, "Ca 3d": 1, "the rest": 1}, "shares_of_the_lowest_empty_state_percent": {"Ti 3d": 94, "O 2p": 5, "Ca 3d": 1, "the rest": 1}}, "structure": {"cell": {"a": 3.569, "b": 16.103, "c": 4.915}, "sites": [["Ca", "2a", 0, 0, 0], ["Zn", "4d", 0, 0.2799, 0.4422], ["Ti", "4d", 0, 0.389, 0.939], ["O", "2b", 0, 0.5, 0.8087], ["O", "4d", 0, 0.1166, 0.3151], ["O", "4d", 0, 0.2665, 0.8498], ["O", "4d", 0, 0.3985, 0.3032]], "relaxed_in": "r²SCAN", "starting_structure": "a calculated one from the Alexandria database"}, "ground_state": {"method": "r²SCAN", "program": "our DFT code", "energy_above_hull_meV_per_atom": 58, "magnetic_order": "none"}, "run_times": {"this_property": ["Our DFT code, r²SCAN single point with density of states, 2 runs (12 atoms, 7×7×7 k-mesh, 16×16×16 k-mesh for the density of states): 43 to 67 s each on 16 vCPUs (AMD EPYC).", "Of these, the runs added for the analysis of the shells (methods run: r²SCAN) used 11 vCPU-minutes.", "Of these, the runs added for the analysis of the band edges (methods run: r²SCAN) used 18 vCPU-minutes.", "A calculation may also rest on runs that weren't added for it."]}}